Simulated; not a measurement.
{"formula": "SrPuI4", "space_group": "C2/m", "property": "magnetic ground state among collinear orders", "method": {"name": "r²SCAN+rVV10", "program": "dft", "known_error": "On compounds of Ce, Yb and the actinides in our tests, it told rightly whether a magnet has a net moment or is an antiferromagnet in 29 of 41, and gave moments to 30 of 43 that have no magnetic order."}, "notes": ["The moments are spins alone, and a site's is that within a sphere whose radius is about 0.4 of its atom's shortest bond.", "The values with spin–orbit coupling rest on a further run, with no atom moved and the spins started along c. All the others leave it out. A small change in an actinide's spin doesn't show that the coupling matters little.", "The polarisation is averaged over about 0.1 eV.", "A partly filled 5f shell has several states in r²SCAN, and a calculation can end in one that is up to 0.1 eV per atom above the lowest, with another gap and another ranking of the magnetic orders. In our tests, r²SCAN's volumes for metals with moments on plutonium ran from 6% too small to 10% too large. In our tests, r²SCAN put plutonium's dihalides, Pu₂Cl₅ and Pu₂Br₅ 50 to 150 meV per atom below mixtures of the metal and the trihalide. That is doubtful, since a study of the phase diagram of Pu and PuCl₃ found no lower chloride (Los Alamos report LADC-5728).", "The moments on plutonium are the spins alone, without the orbital moment, which opposes the spin and is usually as large or larger. The real moments on plutonium, and their order, may be quite different, and in many such metals they vanish. With five 5f electrons plutonium's real moment is about 1 μB at most, and with six it is zero, so a larger spin here doesn't mean a larger real moment.", "Without a U, r²SCAN+rVV10 can turn an insulating oxide or halide with moments into a metal.", "r²SCAN+rVV10 can give a metal moments that are too large, or that the real one lacks, and can choose the wrong order."], "caution": "Some of these results are doubtful; see the notes after them.", "values": {"magnetic_order": "ferromagnetic", "kind_of_order_is_decided_in_this_method": false, "net_moment_μB_per_formula_unit": 6.0, "magnetisation_T": 0.27, "site_moments_μB": {"Pu": 5.61}, "spin_polarisation_at_fermi_level_percent": 100, "whole_band_gap_of_the_insulating_spin_eV": 4.06, "with_spin_orbit": {"sizes_of_spin_moments_μB": {"Pu": 5.42}, "net_spin_moment_μB_per_formula_unit": 5.86}, "without_it_on_the_same_k_points": {"sizes_of_spin_moments_μB": {"Pu": 5.61}, "net_spin_moment_μB_per_formula_unit": 6.0}, "list_of_orders": [{"order": "parallel spins", "energy_meV_per_magnetic_atom": 0}, {"order": "spins opposed in none of the Pu–Pu pairs at 4.64 Å, all at 7.48 Å and none at 8.13 Å", "energy_meV_per_magnetic_atom": 0.9}, {"order": "spins opposed in none of the Pu–Pu pairs at 4.64 Å, none at 7.48 Å and all at 8.13 Å", "energy_meV_per_magnetic_atom": 1.6}, {"order": "spins opposed in none of the Pu–Pu pairs at 4.64 Å, all at 7.48 Å and all at 8.13 Å", "energy_meV_per_magnetic_atom": 1.6}, {"order": "spins opposed in all of the Pu–Pu pairs at 4.64 Å, half at 7.48 Å and all at 8.13 Å", "energy_meV_per_magnetic_atom": 26}]}, "structure": {"cell": {"a": 14.219, "b": 4.645, "c": 8.128, "beta": 101.02}, "sites": [["Sr", "2a", 0, 0, 0], ["Pu", "2d", 0, 0.5, 0.5], ["I", "4i", 0.1289, 0, 0.3798], ["I", "4i", 0.3693, 0, 0.1284]], "relaxed_in": "r²SCAN+rVV10", "starting_structure": "a calculated one from the Alexandria database"}, "ground_state": {"method": "r²SCAN+rVV10", "program": "dft", "energy_above_hull_meV_per_atom": 58}, "notes_on_the_results": {"notes": ["By their coarse meshes of k-points, the list's energies can be several meV off.", "The crystal lies 58 meV per atom above another structure of this formula, one built by analogy in space group C2/c.", "The magnetic order is undecided, since the lowest states are too close to rank with confidence. One of them has opposed spins and no net moment, and the values are for another.", "This is the lowest state found from 11 collinear starts. The list's distances and energies, per Pu, are from rougher runs with fewer k-points, on the structure relaxed from parallel spins. With the full k-points, and relaxed only where that promised a gain, the best other state lies 1.0 meV per Pu higher. The list leaves out further states, from +14.5 up.", "It is a half-metal, with its gap in the minority spin. DFT can miss strong correlation in the 5f bands of plutonium, so the real states at the Fermi level may be quite different.", "Spin–orbit coupling takes the ground state's density of states at the Fermi level from 0.10 to 0.16 per eV per atom."]}}